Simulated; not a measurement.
{"material": "amorphous Sb₃₂Te₆₈", "family": "selector and phase-change alloys", "design": {"base": "Te", "second": "Sb", "second_percent": 32, "third": null, "third_percent": 0, "fourth": null, "fourth_percent": 0}, "nominal_atomic_percent": {"Sb": 32.0, "Te": 68.0}, "method": "One cell of this glass, which learned potentials quenched from the melt and DFT then relaxed. One cell's values scatter about the glass's. The melts were cooled under a load, which was chosen to bring six trial glasses near their measured densities. So fast a quench leaves more disorder than a real glass has, and the composition may really crystallise or unmix. The cells were relaxed in r²SCAN+rVV10 at one k-point, without spin, first by VASP and then more tightly by our DFT code, which moved this cell's atoms by up to 0.18 Å. The density, the neighbours, the spectrum and HSE06's levels are our DFT code's, of the cells as it left them. The moduli, the formation energy and any dielectric constant are VASP's, of the cells as VASP had left them. A cell counts as relaxed if no force is over 0.15 eV/Å. A learned potential proposes how the ions follow a strain or a field, and directions in which it slides are pinned. That can leave one cell's modulus a fifth too high. The moduli are Voigt's averages, an upper bound. Neighbours are counted within 0.4 Å of the sum of their covalent radii but not across four-membered rings, and their means are over the atoms. The mean bond length averages each kind of bond's median. The formation energy is from the elements' crystals and molecules, whose runs had their own cutoff and k-meshes, with no correction. The electrons' responses are plain r²SCAN's. The spectrum is our DFT code's, of independent electrons on a 2×2×2 mesh, with the empty bands raised by HSE06's shift. Tauc's line is fitted where α is 100,000 to 400,000 per cm. The index is at 1550 nm, from that spectrum alone. The index leaves out the defects' absorption, below the Tauc gap or under 0.25 eV in r²SCAN. From that cut up to the foot of the range of Tauc's fit, or to 0.2 eV above the cut if that is higher, ε₂ is capped by a curve of Tauc's form, (1 − cut/E)², which is scaled to meet the spectrum there, so that ε₂ falls to zero with no step. That shape is a choice. The cut, and the share of ε₂ that the cap keeps, are the whole glass's. A nearly gapless cell's index can be a fifth from the others'. In plain r²SCAN this cell's gap is 0.57 eV at Γ, but 0.38 eV on the spectrum's mesh, so a gap at Γ overstates its band gap.", "check_against_measurements": {"summary": "Against measurements on chalcogenide films and glasses, this method's mean error, and its root-mean-square error in a change, were: density 3% low and 4% (32 cases, and 1 with no value); Young's modulus 14% low and 20% (32 cases); index 7% high and 11% (18 cases); dielectric constant κ 4% high and 24% (8 cases, and 2 with no value); Tauc gap 22% low and 29% (27 cases). Over amorphous materials of all sorts, they were 1% high and 2% for 50 bond lengths, and 1% high and 13% for 53 coordination numbers. Between like materials the Tauc gap did no better than predicting no change. There were too few cases to judge dielectric constant κ. No formation energy or thermal conductivity was compared. The check didn't have the cap on the spectrum, or our DFT code's relaxation, spectra and levels, so the errors with those are untested.", "properties": {"density": {"bar": "met", "least_change_taken_as_resolved": "10%"}, "Young's modulus": {"bar": "missed, with an error in a change of 20%, against a bar of 13% and 44% for predicting no change", "least_change_taken_as_resolved": "22%"}, "refractive index": {"bar": "missed, with an error in a change of 11%, against a bar of 3.5% and 22% for predicting no change", "least_change_taken_as_resolved": "13%"}, "mean bond length": {"bar": "missed, with an error in a change of 2.7% among films, against a bar of 2% and 22% for predicting no change", "least_change_taken_as_resolved": "4%"}, "mean coordination number": {"bar": "missed, with an error in a change of 13% (15% among films), against a bar of 10% and 69% for predicting no change", "least_change_taken_as_resolved": "17%"}}, "failed": {"Tauc gap, between like materials": "an error in a change of 29%, against a bar of 9% and 24% for predicting no change"}}, "atoms_in_the_cell": {"Sb": 32, "Te": 68}, "density_g_per_cm3": 5.871, "youngs_modulus_gpa": null, "mean_coordination": 2.52, "mean_bond_length_angstrom": 2.873, "formation_energy_ev_per_atom": 0.013, "refractive_index": 4.908, "tauc_gap_ev": 0.702, "bulk_modulus_gpa": null, "shear_modulus_gpa": null, "hse06_gap_between_levels_at_gamma_ev": 0.82, "failures": ["It gave no response to a field. As VASP had left it, its electrons didn't converge along every axis, and its response is left out."], "structure_from_the_learned_potential": {"cubic_cell_side_angstrom": 15.011, "positions_angstrom": {"Sb": [[6.221, 5.224, 4.127], [6.532, 1.549, 12.618], [9.961, 5.218, 3.742], [0.014, 4.437, 12.028], [0.031, 12.423, 10.15], [13.0, 6.7, 5.711], [10.176, 14.755, 2.393], [1.2, 2.692, 0.805], [13.801, 10.357, 7.088], [9.91, 9.572, 5.628], [11.982, 11.993, 14.588], [2.294, 6.194, 10.27], [14.802, 3.439, 7.924], [3.819, 14.864, 9.11], [2.128, 7.462, 14.717], [10.462, 13.55, 6.437], [3.385, 9.805, 7.986], [1.792, 1.663, 4.821], [6.021, 1.203, 5.461], [7.748, 11.277, 0.183], [6.04, 6.7, 8.926], [4.695, 9.414, 1.955], [8.779, 4.038, 7.326], [8.106, 5.714, 12.435], [10.876, 2.629, 12.845], [11.875, 6.588, 11.451], [7.821, 2.824, 1.368], [5.286, 8.55, 12.651], [14.01, 9.575, 1.99], [8.918, 9.928, 11.173], [14.582, 14.786, 13.222], [6.533, 12.297, 7.219]], "Te": [[3.245, 12.351, 10.229], [1.821, 6.313, 2.686], [0.018, 0.762, 6.93], [2.357, 3.448, 9.174], [3.523, 3.785, 2.682], [5.911, 3.603, 14.476], [2.697, 1.895, 12.161], [7.959, 13.447, 5.006], [11.72, 14.908, 11.901], [12.168, 12.142, 9.447], [9.684, 0.807, 8.248], [0.461, 0.267, 10.562], [4.958, 5.59, 11.325], [2.53, 13.829, 2.838], [3.931, 14.115, 6.389], [4.313, 7.417, 4.199], [6.006, 12.783, 11.728], [8.937, 6.752, 9.917], [11.453, 8.211, 7.584], [4.918, 11.002, 14.167], [10.2, 11.93, 1.886], [3.209, 6.903, 7.651], [6.099, 3.289, 8.396], [8.562, 0.628, 14.353], [12.146, 9.139, 14.918], [7.972, 5.887, 1.784], [2.471, 8.839, 12.104], [12.141, 3.905, 10.523], [11.481, 7.647, 3.472], [8.501, 2.682, 4.852], [0.907, 4.393, 5.485], [14.502, 5.209, 1.467], [2.513, 4.444, 13.536], [0.87, 12.43, 6.641], [13.409, 3.914, 3.779], [5.343, 1.42, 2.681], [0.203, 9.272, 9.485], [11.201, 3.447, 1.905], [12.104, 0.171, 0.363], [11.735, 4.152, 6.379], [14.877, 11.881, 12.886], [5.379, 10.031, 5.895], [8.497, 8.592, 13.655], [0.466, 8.709, 5.384], [6.621, 14.709, 9.662], [9.046, 11.073, 8.02], [14.97, 0.921, 2.774], [11.776, 10.039, 11.274], [6.418, 13.72, 1.082], [10.583, 5.564, 13.853], [7.408, 9.653, 2.549], [11.967, 11.337, 4.876], [4.899, 7.08, 0.235], [4.984, 12.423, 3.122], [12.269, 0.619, 9.228], [11.923, 0.135, 4.532], [4.504, 3.593, 6.131], [5.704, 9.484, 9.687], [13.97, 12.397, 1.545], [2.405, 0.261, 14.451], [1.381, 11.308, 4.124], [14.169, 6.872, 13.144], [14.245, 6.682, 9.072], [7.892, 6.531, 6.073], [8.471, 3.018, 11.107], [13.862, 2.719, 13.951], [1.525, 10.065, 0.758], [8.786, 12.625, 12.325]]}}, "structure_relaxed_by_dft": {"cubic_cell_side_angstrom": 15.264, "positions_angstrom": {"Sb": [[6.688, 5.202, 4.015], [6.568, 1.719, 12.845], [10.416, 5.429, 4.144], [15.239, 4.348, 12.183], [15.099, 12.716, 10.315], [13.625, 6.955, 5.881], [10.072, 14.861, 2.55], [1.329, 2.708, 0.793], [14.058, 10.601, 7.291], [10.238, 9.515, 5.618], [12.501, 12.14, 14.388], [2.276, 6.353, 9.966], [15.132, 3.453, 8.069], [4.069, 15.119, 9.329], [2.09, 7.585, 15.172], [10.647, 13.563, 6.531], [3.17, 9.868, 7.74], [1.939, 1.789, 5.106], [6.334, 1.132, 5.704], [7.943, 11.602, 0.205], [6.254, 7.301, 8.918], [4.935, 9.639, 1.946], [9.258, 3.613, 7.427], [8.11, 5.949, 12.742], [10.971, 2.835, 12.923], [12.117, 6.718, 11.68], [7.521, 2.669, 1.419], [5.158, 8.464, 12.747], [14.26, 10.359, 2.22], [8.916, 10.491, 11.641], [14.809, 14.955, 13.504], [6.758, 12.262, 7.403]], "Te": [[3.227, 12.685, 10.48], [2.346, 6.221, 2.962], [0.103, 0.789, 7.204], [2.424, 3.595, 9.31], [3.585, 3.645, 2.753], [5.807, 3.747, 14.717], [2.893, 1.872, 12.375], [8.136, 13.4, 5.158], [11.37, 0.212, 11.801], [12.248, 12.349, 9.705], [9.648, 0.857, 8.271], [0.044, 0.245, 10.759], [5.172, 5.844, 11.103], [2.438, 14.159, 3.104], [4.234, 14.338, 6.65], [4.734, 7.36, 4.162], [5.785, 12.982, 12.118], [8.861, 7.43, 10.447], [11.77, 8.255, 7.629], [4.832, 11.25, 14.611], [10.463, 12.217, 1.618], [3.395, 7.008, 7.437], [6.258, 2.738, 8.376], [8.54, 0.871, 14.734], [12.672, 9.492, 0.009], [8.299, 6.626, 1.862], [2.448, 8.916, 12.615], [12.264, 4.076, 10.697], [12.087, 7.724, 3.561], [8.758, 2.691, 4.804], [0.793, 4.381, 5.58], [15.094, 5.065, 1.524], [2.482, 4.397, 13.685], [0.79, 12.701, 6.937], [13.52, 3.76, 3.477], [5.582, 0.982, 2.686], [0.293, 9.357, 9.634], [11.383, 3.218, 1.714], [12.051, 0.66, 0.839], [11.954, 4.214, 6.365], [15.2, 11.967, 13.021], [5.398, 10.306, 5.835], [8.93, 9.236, 14.152], [0.409, 8.998, 5.498], [6.806, 14.784, 10.12], [9.127, 10.702, 8.056], [0.244, 0.817, 2.99], [11.756, 10.382, 11.608], [5.48, 13.722, 0.779], [10.662, 5.973, 14.005], [7.773, 9.286, 2.507], [12.104, 11.571, 4.993], [4.879, 7.175, 0.09], [5.233, 12.329, 3.245], [12.266, 0.706, 9.219], [11.899, 15.253, 4.641], [4.823, 3.582, 6.116], [5.266, 9.86, 9.757], [14.211, 13.027, 1.274], [2.311, 0.001, 14.314], [1.214, 11.93, 4.266], [14.411, 6.74, 13.356], [14.701, 6.751, 9.124], [8.405, 6.511, 5.897], [8.495, 3.356, 11.389], [14.141, 2.573, 14.121], [1.707, 10.072, 1.295], [8.645, 13.083, 13.059]]}}, "structure_as_vasp_had_left_it": {"cubic_cell_side_angstrom": 15.253, "positions_angstrom": {"Sb": [[6.698, 5.145, 4.033], [6.55, 1.691, 12.825], [10.407, 5.456, 4.096], [15.206, 4.369, 12.148], [15.121, 12.667, 10.311], [13.619, 6.912, 5.924], [10.063, 14.863, 2.572], [1.311, 2.709, 0.752], [14.005, 10.611, 7.28], [10.222, 9.492, 5.612], [12.453, 12.146, 14.435], [2.308, 6.337, 9.99], [15.124, 3.456, 8.073], [4.058, 15.124, 9.348], [2.118, 7.525, 15.164], [10.623, 13.585, 6.566], [2.992, 9.865, 7.686], [1.941, 1.776, 5.083], [6.367, 1.108, 5.736], [7.903, 11.583, 0.202], [6.206, 7.383, 8.852], [4.941, 9.597, 1.949], [9.285, 3.64, 7.434], [8.099, 5.965, 12.738], [10.946, 2.842, 12.911], [12.085, 6.735, 11.636], [7.542, 2.675, 1.402], [5.145, 8.538, 12.718], [14.264, 10.351, 2.249], [8.9, 10.432, 11.607], [14.803, 14.923, 13.501], [6.704, 12.246, 7.414]], "Te": [[3.201, 12.702, 10.515], [2.365, 6.194, 2.954], [0.081, 0.782, 7.19], [2.448, 3.576, 9.298], [3.587, 3.609, 2.746], [5.785, 3.725, 14.704], [2.867, 1.881, 12.328], [8.113, 13.414, 5.173], [11.35, 0.199, 11.808], [12.249, 12.304, 9.691], [9.67, 0.865, 8.286], [0.039, 0.224, 10.746], [5.185, 5.889, 11.055], [2.449, 14.154, 3.095], [4.234, 14.343, 6.658], [4.75, 7.341, 4.152], [5.796, 13.004, 12.142], [8.854, 7.424, 10.422], [11.757, 8.256, 7.645], [4.837, 11.249, 14.587], [10.437, 12.209, 1.646], [3.384, 7.011, 7.438], [6.279, 2.763, 8.357], [8.55, 0.859, 14.705], [12.64, 9.485, 0.049], [8.367, 6.605, 1.886], [2.409, 8.879, 12.608], [12.247, 4.074, 10.671], [12.113, 7.729, 3.572], [8.784, 2.694, 4.811], [0.805, 4.381, 5.577], [15.084, 5.085, 1.502], [2.473, 4.412, 13.654], [0.75, 12.724, 6.899], [13.528, 3.773, 3.468], [5.63, 0.951, 2.685], [0.315, 9.341, 9.615], [11.381, 3.228, 1.712], [12.048, 0.656, 0.849], [11.989, 4.223, 6.354], [15.173, 11.95, 13.035], [5.334, 10.319, 5.816], [8.902, 9.2, 14.138], [0.452, 9.006, 5.513], [6.811, 14.783, 10.102], [9.077, 10.667, 8.048], [0.241, 0.812, 2.969], [11.747, 10.367, 11.635], [5.515, 13.751, 0.8], [10.669, 5.969, 13.982], [7.791, 9.276, 2.507], [12.087, 11.569, 5.004], [4.926, 7.173, 0.055], [5.235, 12.296, 3.259], [12.304, 0.674, 9.235], [11.908, 15.243, 4.663], [4.834, 3.59, 6.088], [5.16, 9.922, 9.717], [14.218, 13.021, 1.29], [2.325, 0.017, 14.309], [1.257, 11.872, 4.253], [14.385, 6.768, 13.332], [14.701, 6.714, 9.106], [8.411, 6.49, 5.917], [8.469, 3.361, 11.375], [14.122, 2.577, 14.088], [1.727, 10.018, 1.324], [8.64, 13.056, 13.039]]}}, "electronic_dielectric_constant": null, "notes_on_the_results": {"why_null": "Values of youngs_modulus_gpa, bulk_modulus_gpa and shear_modulus_gpa that aren't known to be sound are left out."}, "run_times": ["melt and quench on a learned NEP in LAMMPS, and an anneal on PET-MAD-S 1.6, 6 runs (100 atoms): 1,318 to 1,480 s each on 4 vCPUs (AMD EPYC).", "r²SCAN+rVV10 relaxation in our DFT code, 5 runs (100 atoms): 83 to 278 s each on 8 vCPUs (AMD EPYC).", "r²SCAN optical spectrum and HSE06 levels in our DFT code, 5 runs (100 atoms): 127 to 212 s each on 16 vCPUs (AMD EPYC, Intel Xeon)."]}